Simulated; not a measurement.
{"formula": "CaMnF6", "space_group": "R-3", "property": "dielectric response", "method": {"name": "r²SCAN+U (U = 1.7 eV on Mn) finite displacements for the vibrations and the Born charges, by forces and Berry phases, and HSE06 perturbation theory for the electronic permittivity, at 0 K, in its magnetic order", "program": "dft", "known_error": "In our tests of this method on magnetic insulators in which HSE06 gave a value, most of them with a U, the electronic permittivity was typically 5% from the measured one (12 crystals, whose mean errors reached 10%), and the static one typically 7% (15, many measured at room temperature, whose mean errors reached 21%)."}, "notes": ["Perturbation theory here doesn't take r²SCAN with spin, so the electronic permittivity is HSE06's, on the same structure.", "The indices and the reflectance, at normal incidence, hold well below the gap and above the vibrations, and the polarisability is by Clausius and Mossotti's relation. A single permittivity is a mean over directions, and the single index and the reflectance follow from the mean electronic permittivity. The principal indices are listed lowest first, and the birefringence is their spread.", "Tensors have x along a and y in the plane of a and b, and a Born tensor is that of the atom at its site's listed position, with a row for each direction of the field.", "The listed frequencies are harmonic, at Γ and transverse, with each degenerate set given once. Stability away from Γ wasn't calculated.", "The remaining notes are on the crystal's structure and ground state.", "In our tests on five chlorides and bromides, the gap in r²SCAN with a U was up to 1.5 eV too narrow. We have tested no fluoride, whose gap may be several eV too narrow.", "r²SCAN+U can choose the wrong magnetic order, or give one to a crystal that really has none."], "caution": "The crystal's structure or ground state is in some doubt; see the notes after the results.", "values": {"static_permittivity": 5.44, "electronic_permittivity": 2.29, "ionic_permittivity": 3.14, "refractive_index": 1.51, "principal_refractive_indices": [1.51, 1.51, 1.524], "birefringence": 0.014, "reflectance_below_the_gap": 0.042, "electronic_polarisability_Å3_per_formula_unit": 7.97, "static_permittivity_tensor": [[5.21, 0, 0], [0, 5.21, 0], [0, 0, 5.89]], "electronic_permittivity_tensor": [[2.28, 0, 0], [0, 2.28, 0], [0, 0, 2.32]], "born_charges_e": [{"site": "Ca", "mean": 2.68, "tensor": [[2.59, -0.37, 0], [0.37, 2.59, 0], [0, 0, 2.88]]}, {"site": "Mn", "mean": 3.65, "tensor": [[3.63, 0.22, 0], [-0.22, 3.63, 0], [0, 0, 3.67]]}, {"site": "F", "mean": -1.06, "tensor": [[-0.64, 0.26, 0.22], [0.21, -1.43, -0.75], [0.17, -0.73, -1.09]]}], "infrared_active_frequencies_cm-1": [177, 184, 235, 279, 343, 359, 595, 607], "permittivity_that_each_adds": [0.55, 0.71, 0.52, 0.31, 0.06, 0.17, 0.55, 0.27], "other_optical_frequencies_cm-1": [107, 166, 296, 308, 522, 627], "highest_polar_longitudinal_frequency_cm-1": 721}, "structure": {"cell": {"a": 5.196, "c": 14.225}, "sites": [["Ca", "3a", 0, 0, 0], ["Mn", "3b", 0, 0, 0.5], ["F", "18f", 0.01, 0.2883, 0.5738]], "relaxed_in": "r²SCAN+U (U = 1.7 eV on Mn)", "starting_structure": "a calculated one from the Materials Project"}, "ground_state": {"method": "r²SCAN+U", "program": "dft", "energy_above_hull_meV_per_atom": 0, "magnetic_order": "ferromagnetic", "kind_of_order_is_decided_in_this_method": false}, "notes_on_the_results": {"notes": ["Of the 3.14 that the ions add to the mean permittivity, 0.71 comes from the vibration at 184 cm⁻¹ (kinetic energy 63% F and 36% Ca), 0.55 from that at 595 cm⁻¹ (56% F and 44% Mn) and 0.55 from that at 177 cm⁻¹ (57% F and 42% Ca). The polar vibrations' mean frequency, weighted by what each adds and taken over inverse squares, is 237 cm⁻¹.", "The lowest optical vibration's kinetic energy is 100% F, and the highest one's 100% F.", "The structure's symmetry forbids piezoelectricity.", "For comparison, the crystal was relaxed again and calculated wholly in PBEsol, with a U of 3.9 eV on Mn. Its volume there is 5.6% larger. Its gap on the k-mesh is then 3.32 eV. That gives a mean electronic permittivity of 2.42 and a static one of 5.72, with the lowest vibration at 82 cm⁻¹. That relaxation, and any run in PBEsol with phonons or Berry phases, count in this record's times, but not in its values.", "The remaining notes are on the crystal's structure and ground state.", "The magnetic order is undecided, since the lowest states are too close to rank with confidence.", "The gap depends on the order: in r²SCAN+U and on the same k-points, another state, with opposed spins and no net moment, has a gap that is 0.06 eV wider."]}, "run_times": {"this_property": ["r²SCAN+U finite-difference Γ-point phonons with their ground state (8 atoms, 98 k-points, spin-polarised): 25 s on 16 vCPUs (AMD EPYC).", "r²SCAN+U single point with Berry-phase polarisation, 9 runs (8 atoms, 5×5×5 k-mesh, spin-polarised): 10 to 26 s each on 4 vCPUs (AMD EPYC), summing to 3.4 min.", "HSE06 single point (8 atoms, 25 k-points, spin-polarised): 9 s on 16 vCPUs (AMD EPYC).", "HSE06 DFPT permittivity and Born charges with their ground state (8 atoms, 25 k-points, further k-points of its own for the field's response, spin-polarised): 68 s on 16 vCPUs (AMD EPYC).", "PBEsol+U single point, 2 runs (8 atoms, spin-polarised): 6 s (98 k-points) and 12 s (7×7×7 k-mesh) on 4 vCPUs (AMD EPYC).", "PBEsol+U relaxation (8 atoms, 98 k-points, spin-polarised, 7 steps): 13 s on 4 vCPUs (AMD EPYC).", "PBEsol+U single point with band energies, 2 runs (8 atoms, 7×7×7 k-mesh, spin-polarised): 13 s (bands at 10 k-points) and 20 s (bands at 93 k-points) on 4 vCPUs (AMD EPYC).", "PBEsol+U DFPT Γ-point phonons, permittivity and Born charges with their ground state (8 atoms, 98 k-points, further k-points of its own for the field's response, spin-polarised): 19 s on 16 vCPUs (AMD EPYC).", "Together these used 50 vCPU-minutes."]}}